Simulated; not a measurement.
{"formula": "Li2Mn3F8", "space_group": "P-1", "property": "band gap", "method": {"name": "HSE06, without phonons or spin–orbit coupling", "program": "dft", "known_error": "We have no test on such salts of divalent manganese, and in our tests on ten ionic halides without moments, to which it gave 4 to 6 eV, HSE06 was 1.1 to 2.6 eV narrower than the measured band gap."}, "notes": ["The least direct gap is taken within one spin.", "Excitations within a partly filled d shell can absorb light far below this gap.", "Coordinates of k are in the reciprocal axes of the conventional cell.", "The remaining notes are on the crystal's structure and ground state.", "r²SCAN+U can choose the wrong magnetic order, or give one to a crystal that really has none."], "caution": "The crystal's structure or ground state is in some doubt; see the notes after the results.", "values": {"band_gap_eV": 5.02, "gap_type": "between opposite spins", "valence_top_at": "zone-boundary point k = (0, 0.5, 0)", "conduction_bottom_at": "Γ", "least_direct_gap_eV": 5.35, "least_direct_gap_at": "Γ", "sizes_of_the_largest_moments_within_atomic_spheres_μB": {"Mn": 4.24}}, "structure": {"cell": {"a": 5.308, "b": 5.841, "c": 5.927, "alpha": 72.05, "beta": 89.86, "gamma": 61.77}, "sites": [["Li", "2i", 0.4618, 0.0856, 0.2576], ["Mn", "1a", 0, 0, 0], ["Mn", "2i", 0.2291, 0.532, 0.6534], ["F", "2i", 0.2208, 0.2309, 0.9532], ["F", "2i", 0.2242, 0.257, 0.4661], ["F", "2i", 0.2901, 0.7678, 0.8164], ["F", "2i", 0.3135, 0.7516, 0.3236]], "relaxed_in": "r²SCAN+U (U = 1.7 eV on Mn)", "starting_structure": "a calculated one from the Materials Project"}, "ground_state": {"method": "r²SCAN+U", "program": "dft", "energy_above_hull_meV_per_atom": 22, "band_gap_eV": 3.81, "magnetic_order": "ferrimagnetic"}, "notes_on_the_results": {"notes": ["The valence top is in the minority spin, and the conduction bottom in the other.", "The remaining notes are on the crystal's structure and ground state.", "Learned potentials relaxed some other structures of this formula and put them higher, and DFT didn't calculate them, so one may still be lower."]}, "run_times": {"this_property": ["HSE06 single point with band energies (13 atoms, 48 k-points, bands at 5 k-points, spin-polarised): 31 s on 16 vCPUs (Intel Xeon)."]}}